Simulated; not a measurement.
{"formula": "Rb2LiSbCl6", "space_group": "Fm-3m", "property": "orbital make-up of the electronic states", "method": {"name": "r²SCAN+rVV10, with Löwdin's projections of the states", "program": "our DFT code", "known_error": "In our tests on 61 crystals, our DFT code and VASP agreed within 0.05 eV on a centre and 1 point on a share nine times in ten, but another choice of orbitals often changes a share by 10 to 60% of itself, and typically moves a centre by 0.1 eV, or by 0.3 for an early metal's d and 0.7 for a metal's p."}, "notes": ["Our DFT code projects the states on free atoms' orbitals, made orthogonal by Löwdin's method, and our own script averages over energy, so counts and shares are approximate.", "A shell's centre is the mean energy of the middle 80% of its filled states, over all its element's atoms, and its marks are the means around their 10% and 90% points. Its count includes its share of the bonds, so a formally empty shell has one too.", "Energies are from the valence-band top, and states are counted down to −17 eV. A shell may have gaps between its marks, so its centre is a mean and needn't be a level. Weight in a distant band can pull a mark far out, and the centre too.", "The shares of the highest filled and the lowest empty state are means over any states that are degenerate with them. Those within 0.3 eV can differ, since a flatter band nearby can outweigh that state.", "The rest of the states lies in shells that aren't named, such as most elements' outer s, or in no orbital, as between the atoms. Most metals' empty p shells aren't projected on, so their neighbours' counts and shares take in part of that weight.", "These states are calculated without spin–orbit coupling, which would split Rb 4p and Sb 5p.", "The remaining notes are on the crystal's structure and ground state.", "The gap of a halide in r²SCAN+rVV10 is typically 25 to 35% too narrow, by our tests.", "With spin–orbit coupling a gap in r²SCAN+rVV10 is usually too narrow, so it needn't be nearer the real one than the gap without."], "structure": {"cell": {"a": 10.284}, "sites": [["Rb", "8c", 0.25, 0.25, 0.25], ["Li", "4a", 0, 0, 0], ["Sb", "4b", 0.5, 0.5, 0.5], ["Cl", "24e", 0.2444, 0, 0]], "relaxed_in": "r²SCAN+rVV10", "starting_structure": "a calculated one from the Materials Project"}, "values": {"filled_shells": {"Rb 4p": {"electrons_per_atom": 6.0, "centre_eV": -9.91, "lower_mark_eV": -10.0, "upper_mark_eV": -9.9}, "Sb 5s": {"electrons_per_atom": 2.0, "centre_eV": -7.11, "lower_mark_eV": -12.5, "upper_mark_eV": -0.2}, "Sb 5p": {"electrons_per_atom": 1.9, "centre_eV": null, "lower_mark_eV": null, "upper_mark_eV": -3.8}, "Cl 3p": {"electrons_per_atom": 5.6, "centre_eV": -2.48, "lower_mark_eV": -4.3, "upper_mark_eV": -1.5}}, "shares_within_0.3_eV_of_the_valence_band_top_percent": {"Cl 3p": 73, "Sb 5s": 25, "the rest": 2}, "shares_within_0.3_eV_of_the_conduction_band_bottom_percent": {"Sb 5p": 62, "Cl 3p": 19, "the rest": 19}, "shares_of_the_highest_filled_state_percent": {"Cl 3p": 73, "Sb 5s": 25, "the rest": 2}, "shares_of_the_lowest_empty_state_percent": {"Sb 5p": 62, "Cl 3p": 14, "the rest": 24}}, "ground_state": {"method": "r²SCAN+rVV10", "program": "our DFT code", "energy_above_hull_meV_per_atom": 17, "magnetic_order": "none"}, "notes_on_the_results": {"notes": ["Part of Sb 5p lies far down, among the s bands, which pull its lower mark down to −14.8 eV, and can pull its centre too, which comes out at −5.87 eV, so neither is given as a value.", "The highest energy at which Rb 4p holds most of the states is −9.87 eV, and the next band begins 0.85 eV above that."]}, "run_times": {"this_property": ["Our DFT code, r²SCAN+rVV10 single point with density of states (10 atoms, 5×5×5 k-mesh, 10×10×10 k-mesh for the density of states): 12 s on 16 vCPUs (AMD EPYC)."]}}